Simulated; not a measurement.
{"material": "amorphous Ge₂₂As₁₁Sb₅Te₆₂", "family": "selector and phase-change alloys", "design": {"base": "Te", "second": "Ge", "second_percent": 22, "third": "As", "third_percent": 11, "fourth": "Sb", "fourth_percent": 5}, "nominal_atomic_percent": {"As": 11.0, "Ge": 22.0, "Sb": 5.0, "Te": 62.0}, "method": "A learned potential (a NEP) cooled 6 melts of about 100 atoms (starting temperature 1200 K) at 0.7 K/ps, under 0.3 GPa, and another, PET-MAD, annealed them. r²SCAN+rVV10 then relaxed each glass's atoms and volume at 0 K. The melts were cooled under a load, which was chosen to bring six trial glasses near their measured densities. So fast a quench leaves more disorder than a real glass has, and the composition may really crystallise or unmix. The cells were relaxed in r²SCAN+rVV10 at one k-point, without spin, first by VASP and then more tightly by our DFT code, which moved a cell's atoms by up to 0.41 Å. The density, the neighbours, the spectrum and HSE06's levels are our DFT code's, of the cells as it left them. The moduli, the formation energy and any dielectric constant are VASP's, of the cells as VASP had left them. A cell counts as relaxed if no force is over 0.15 eV/Å. A learned potential proposes how the ions follow a strain or a field, and directions in which it slides are pinned. That can leave one cell's modulus a fifth too high. The moduli are Voigt's averages, an upper bound. Neighbours are counted within 0.4 Å of the sum of their covalent radii but not across four-membered rings, and their means are over the atoms. The mean bond length averages each kind of bond's median. The formation energy is from the elements' crystals and molecules, whose runs had their own cutoff and k-meshes, with no correction. The electrons' responses are plain r²SCAN's. The spectrum is our DFT code's, of independent electrons on a 2×2×2 mesh, with the empty bands raised by HSE06's shift. Tauc's line is fitted where α is 100,000 to 400,000 per cm. The index is at 1550 nm, from that spectrum alone. The index leaves out the defects' absorption, below the Tauc gap or under 0.25 eV in r²SCAN. From that cut up to the foot of the range of Tauc's fit, or to 0.2 eV above the cut if that is higher, ε₂ is capped by a curve of Tauc's form, (1 − cut/E)², which is scaled to meet the spectrum there, so that ε₂ falls to zero with no step. That shape is a choice. The index's standard error holds the cut and the cap still. A nearly gapless cell's index can be a fifth from the others'. The gap between a cell's HSE06 levels is left out where its gap at Γ in r²SCAN+rVV10 is under 0.25 eV, as such a cell may have a lower state with spin. In plain r²SCAN the mean gap of the cells whose HSE06 gaps are given is 0.58 eV at Γ, but 0.47 eV on the spectrum's mesh, so a gap at Γ can overstate a cell's band gap.", "check_against_measurements": {"summary": "Against measurements on chalcogenide films and glasses, this method's mean error, and its root-mean-square error in a change, were: density 3% low and 4% (32 cases, and 1 with no value); Young's modulus 14% low and 20% (32 cases); index 7% high and 11% (18 cases); dielectric constant κ 4% high and 24% (8 cases, and 2 with no value); Tauc gap 22% low and 29% (27 cases). Over amorphous materials of all sorts, they were 1% high and 2% for 50 bond lengths, and 1% high and 13% for 53 coordination numbers. Between like materials the Tauc gap did no better than predicting no change. There were too few cases to judge dielectric constant κ. No formation energy or thermal conductivity was compared. The check didn't have the cap on the spectrum, or our DFT code's relaxation, spectra and levels, so the errors with those are untested.", "properties": {"density": {"bar": "met", "least_change_taken_as_resolved": "10%"}, "Young's modulus": {"bar": "missed, with an error in a change of 20%, against a bar of 13% and 44% for predicting no change", "least_change_taken_as_resolved": "22%"}, "refractive index": {"bar": "missed, with an error in a change of 11%, against a bar of 3.5% and 22% for predicting no change", "least_change_taken_as_resolved": "13%"}, "mean bond length": {"bar": "missed, with an error in a change of 2.7% among films, against a bar of 2% and 22% for predicting no change", "least_change_taken_as_resolved": "4%"}, "mean coordination number": {"bar": "missed, with an error in a change of 13% (15% among films), against a bar of 10% and 69% for predicting no change", "least_change_taken_as_resolved": "17%"}}, "failed": {"Tauc gap, between like materials": "an error in a change of 29%, against a bar of 9% and 24% for predicting no change"}}, "density_g_per_cm3": {"mean": 5.46, "standard_error": 0.029, "cells": 6}, "youngs_modulus_gpa": null, "refractive_index": {"mean": 4.336, "standard_error": 0.063, "cells": 6}, "static_dielectric_constant": {"mean": 26.698, "standard_error": 2.606, "cells": 3}, "tauc_gap_ev": {"mean": 0.716, "standard_error": 0.028, "cells": 6}, "mean_coordination": {"mean": 2.697, "standard_error": 0.017, "cells": 6}, "mean_bond_length_angstrom": {"mean": 2.689, "standard_error": 0.005, "cells": 6}, "formation_energy_ev_per_atom": {"mean": 0.058, "standard_error": 0.002, "cells": 6}, "reuss_lower_bound_on_youngs_modulus_gpa": null, "neighbours": {"As": {"As": {"number": 0.485, "median_distance_angstrom": 2.494}, "Ge": {"number": 0.621, "median_distance_angstrom": 2.487}, "Sb": {"number": 0.03, "median_distance_angstrom": 2.719}, "Te": {"number": 1.879, "median_distance_angstrom": 2.645}}, "Ge": {"As": {"number": 0.311, "median_distance_angstrom": 2.487}, "Ge": {"number": 0.121, "median_distance_angstrom": 2.519}, "Te": {"number": 3.182, "median_distance_angstrom": 2.647}}, "Sb": {"As": {"number": 0.067, "median_distance_angstrom": 2.719}, "Ge": {"number": 0.067, "median_distance_angstrom": 2.753}, "Te": {"number": 3.2, "median_distance_angstrom": 2.884}}, "Te": {"As": {"number": 0.333, "median_distance_angstrom": 2.645}, "Ge": {"number": 1.129, "median_distance_angstrom": 2.647}, "Sb": {"number": 0.258, "median_distance_angstrom": 2.884}, "Te": {"number": 0.538, "median_distance_angstrom": 2.857}}}, "spectrum": {"note": "Near and below the gap it includes the defect states that so fast a quench leaves. There one cell's transition can dominate, and so coarse a mesh can exaggerate it.", "photon_energy_ev": [0.2, 0.7, 1.2, 1.7, 2.2, 2.7, 3.2, 3.7], "epsilon_2": [0.0, 1.016, 6.649, 12.833, 16.278, 16.679, 15.106, 13.581]}, "each_cells_hse06_gap_between_levels_at_gamma_ev": [0.825, 0.831, 0.878, 0.918, null, 0.858], "hse06_shift_of_the_spectrum_ev": 0.304, "each_cells_refractive_index": [4.367, 4.304, 4.361, 4.085, 4.567, 4.323], "notes_on_the_results": {"why_null": "Values of youngs_modulus_gpa and reuss_lower_bound_on_youngs_modulus_gpa that aren't known to be sound are left out.", "remarks": ["Cell 1 gave no response to a field. As VASP had left it, its gap in r²SCAN is under 0.25 eV, which is too narrow for a finite field.", "HSE06's highest filled and lowest empty levels at Γ may be a defect's.", "HSE06's shift is how much further apart it puts the six levels on each side of the gap, on average, than r²SCAN does.", "Tauc's line is fitted to the cells' mean r²SCAN spectrum of independent electrons, raised by HSE06's shift, where α is 100,000 to 400,000 cm⁻¹.", "The cells that have a spectrum have a mean density of 5.460 g/cm³.", "These cells' mean spectrum absorbs at the index's wavelength (α is about 10,000 cm⁻¹, before any cap), so that figure is the real part.", "The index depends on the place and the shape of its cut. With a linear ramp from 0.2 eV below the cut to 0.2 eV above it, in place of the cap, it would be 4.341."]}, "run_times": ["melt and quench on a learned NEP in LAMMPS, and an anneal on PET-MAD-S 1.6, 6 runs (100 atoms): 812 to 1,112 s each on 4 vCPUs (AMD EPYC).", "r²SCAN+rVV10 relaxation in our DFT code, 6 runs (100 atoms): 122 to 253 s each on 8 vCPUs (Intel Xeon).", "r²SCAN optical spectrum and HSE06 levels in our DFT code, 6 runs (100 atoms): 146 to 229 s each on 16 vCPUs (AMD EPYC, Intel Xeon)."]}